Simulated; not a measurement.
{"material": "amorphous Sc₀.₈Y₀.₂O₁.₅ on Si", "family": "amorphous insulators on silicon, germanium and other cubic channels", "design": {"channel": "Si", "host": "Sc", "guest": "Y", "share": 0.2, "nitrogen": 0}, "what": "one periodic stack of amorphous Sc₀.₈Y₀.₂O₁.₅ and Si(001), with two interfaces", "formula": "Sc37Y9O85Si88", "method": "A stack is periodic, with two abrupt interfaces on Si(001), and has no native oxide, interlayer, hydrogen or fixed charge. The insulator has just enough extra anions to take the electrons of the faces' cut bonds. The insulator was melted and quenched between the faces by the learned potential PET-MAD, with every mass set to 25 u, under restraints that keep the channel whole, its back bonds free of anions, the anions apart and the film unpolarised. Then r²SCAN relaxed it for up to about eight steps at one k-point, with the channel's inner planes held, and lined up the two sides by the potentials at their atoms. The insulator's edges are medians over 6 cells of the glass alone, which PET-MAD quenched and r²SCAN relaxed. They are from PBE0 with 1/ε∞ of exact exchange, in one snapshot of PET-MAD's zero-point and 300 K vibrations. The channel's edges are HSE06's at r²SCAN's lattice, with the valence edge raised as spin–orbit coupling raises r²SCAN's. The code is our DFT code, but for the channel's lattice and spin–orbit shift and the glass's ε∞, which are VASP's.", "check_against_measurements": {"summary": "This method failed its check, against internal photoemission from one group on 12 channels and photoemission from seven groups on silicon. Between channels, a change in the insulator's conduction edge over the channel's valence edge was 0.68 eV off (root mean square), where 0.5 was allowed and predicting no change gives 0.70. A change of insulator was 0.69 eV off for electrons, against 0.64, and 0.87 for holes, against 0.92. Without silica, both were about twice as far off as predicting no change. Against internal photoemission, the conduction edges of insulators other than silica lay 0.5 eV too low on silicon, on average, and 0.5 eV too high on germanium. Barriers for holes were 0.7 eV too high on average, and Al₂O₃'s and HfO₂'s on silicon 0.9 to 2.3 eV too high. Nine of the alloy channels weren't compared, SiGe among them. The channel's gap, which the barrier for electrons subtracts, is unchecked, as are the density, the permittivity and the bonds.", "properties": {}}, "caveats": ["The potential feels no long-range field, and it sets where the ions near the interface end up, and so the interface's dipole. Melting eight pairs again in r²SCAN moved their mean barriers by up to 0.7 eV, and the standard errors leave that out.", "A stack has a gap if r²SCAN gives it over 0.3 eV at its one k-point. The others are averaged in, and the mean is unsound if they are the majority.", "By our own rule, a cell is partly crystallised if its cations' strongest Bragg peak is over half a perfect crystal's. Glassy ones have 0.15 to 0.4 of it, and some lie between.", "The hybrid's gaps of these glasses can miss those of real films by about 2 eV either way. Silica's is 9.9 eV against a measured 8.9 (Afanas'ev and Stesmans, 2000)."], "against_photoemission": "This very pair wasn't compared. In the check's Sc₂O₃ on Si, the insulator's conduction edge over the channel's valence edge is 0.33 eV below one group's measured value, and the barrier for holes is 0.51 eV above what follows from that group's gap of the insulator. This design may miss by another amount.", "this_stack": {"electron_barrier_ev": 1.642, "hole_barrier_ev": 3.195, "r2scan_gap_at_one_k_point_ev": 1.15}, "mean_of_all_stacks": {"electron_barrier_ev": 1.715, "hole_barrier_ev": 3.122, "percent_with_a_gap": 100.0}, "partly_crystallised": false, "strongest_bragg_peak_of_the_cations": 0.253, "mean_atom_of_the_channel_faces": {"bonds_to_insulator_anions": 2.0, "bonds_to_insulator_cations": 0.0, "bonds_along_the_face": 0.0, "share_with_under_four_bonds": 0.0}, "largest_force_left_ev_angstrom": 0.044, "quench_ps": 13.8, "structure_from_learned_potential": {"lattice_angstrom": [[10.88, 0.0, 0.0], [0.0, 10.88, 0.0], [0.0, 0.0, 30.907]], "sites_fractional": [["Si", 0.0172, 0.0219, 0.4415], ["Si", 0.2348, 0.2173, 0.4336], ["Si", 0.9786, 0.4682, 0.4434], ["Si", 0.2748, 0.7726, 0.4483], ["Si", 0.4811, 0.9829, 0.4386], ["Si", 0.7522, 0.2809, 0.4457], ["Si", 0.5065, 0.5128, 0.4449], ["Si", 0.7227, 0.7139, 0.4471], ["Si", 0.1204, 0.3688, 0.3964], ["Si", 0.3733, 0.1118, 0.3906], ["Si", 0.1274, 0.8736, 0.4006], ["Si", 0.3704, 0.6269, 0.4004], ["Si", 0.618, 0.3792, 0.3971], ["Si", 0.8666, 0.1302, 0.4012], ["Si", 0.6283, 0.8673, 0.4002], ["Si", 0.8724, 0.618, 0.4006], ["Si", 0.9943, 0.2457, 0.3527], ["Si", 0.2431, 0.9907, 0.3503], ["Si", 0.9985, 0.7476, 0.3558], ["Si", 0.2482, 0.5, 0.3543], ["Si", 0.4996, 0.2493, 0.3521], ["Si", 0.7495, 0.9986, 0.3552], ["Si", 0.4988, 0.7483, 0.3541], ["Si", 0.7484, 0.5001, 0.3528], ["Si", 0.125, 0.125, 0.308], ["Si", 0.375, 0.375, 0.308], ["Si", 0.125, 0.625, 0.308], ["Si", 0.375, 0.875, 0.308], ["Si", 0.625, 0.125, 0.308], ["Si", 0.875, 0.375, 0.308], ["Si", 0.625, 0.625, 0.308], ["Si", 0.875, 0.875, 0.308], ["Si", 0.0, 0.0, 0.264], ["Si", 0.25, 0.25, 0.264], ["Si", 0.0, 0.5, 0.264], ["Si", 0.25, 0.75, 0.264], ["Si", 0.5, 0.0, 0.264], ["Si", 0.75, 0.25, 0.264], ["Si", 0.5, 0.5, 0.264], ["Si", 0.75, 0.75, 0.264], ["Si", 0.125, 0.375, 0.22], ["Si", 0.375, 0.125, 0.22], ["Si", 0.125, 0.875, 0.22], ["Si", 0.375, 0.625, 0.22], ["Si", 0.625, 0.375, 0.22], ["Si", 0.875, 0.125, 0.22], ["Si", 0.625, 0.875, 0.22], ["Si", 0.875, 0.625, 0.22], ["Si", 0.0, 0.25, 0.176], ["Si", 0.25, 0.0, 0.176], ["Si", 0.0, 0.75, 0.176], ["Si", 0.25, 0.5, 0.176], ["Si", 0.5, 0.25, 0.176], ["Si", 0.75, 0.0, 0.176], ["Si", 0.5, 0.75, 0.176], ["Si", 0.75, 0.5, 0.176], ["Si", 0.125, 0.125, 0.132], ["Si", 0.375, 0.375, 0.132], ["Si", 0.125, 0.625, 0.132], ["Si", 0.375, 0.875, 0.132], ["Si", 0.625, 0.125, 0.132], ["Si", 0.875, 0.375, 0.132], ["Si", 0.625, 0.625, 0.132], ["Si", 0.875, 0.875, 0.132], ["Si", 0.996, 0.0059, 0.0892], ["Si", 0.2508, 0.2529, 0.0864], ["Si", 0.0014, 0.4998, 0.0855], ["Si", 0.2518, 0.7484, 0.0883], ["Si", 0.5021, 0.9992, 0.0868], ["Si", 0.7511, 0.251, 0.0849], ["Si", 0.5045, 0.495, 0.0868], ["Si", 0.75, 0.7496, 0.0876], ["Si", 0.1299, 0.3801, 0.0394], ["Si", 0.3797, 0.1259, 0.0428], ["Si", 0.1276, 0.8833, 0.0488], ["Si", 0.3766, 0.6218, 0.0445], ["Si", 0.6324, 0.3773, 0.0378], ["Si", 0.8803, 0.1284, 0.0405], ["Si", 0.6257, 0.8731, 0.0422], ["Si", 0.8751, 0.6273, 0.0421], ["Si", 0.0295, 0.2329, 0.9955], ["Si", 0.2327, 0.0168, 0.0023], ["Si", 0.9915, 0.778, 0.0054], ["Si", 0.2787, 0.4885, 0.9947], ["Si", 0.4848, 0.2644, 0.996], ["Si", 0.7707, 0.9801, 0.999], ["Si", 0.5128, 0.7277, 1.0], ["Si", 0.7355, 0.5307, 0.9925], ["O", 0.0374, 0.1607, 0.5545], ["Sc", 0.1827, 0.4905, 0.7633], ["Y", 0.4366, 0.9611, 0.5389], ["O", 0.2405, 0.9595, 0.5331], ["O", 0.3249, 0.6294, 0.7699], ["O", 0.1968, 0.105, 0.802], ["O", 0.524, 0.3526, 0.5838], ["Sc", 0.4105, 0.8862, 0.8396], ["O", 0.2319, 0.716, 0.4946], ["O", 0.8869, 0.8996, 0.8484], ["O", 0.695, 0.5352, 0.6066], ["O", 0.5812, 0.9578, 0.794], ["O", 0.2542, 0.2651, 0.8907], ["O", 0.8554, 0.3711, 0.8638], ["O", 0.8314, 0.5809, 0.7215], ["O", 0.9944, 0.7554, 0.56], ["Y", 0.0414, 0.277, 0.8829], ["Sc", 0.5555, 0.1286, 0.8108], ["O", 0.4458, 0.76, 0.9544], ["Sc", 0.261, 0.0738, 0.9045], ["O", 0.446, 0.4518, 0.4887], ["Sc", 0.2043, 0.7809, 0.7522], ["Sc", 0.9304, 0.4342, 0.6896], ["O", 0.1384, 0.1278, 0.9875], ["O", 0.7157, 0.1514, 0.6239], ["O", 0.0814, 0.0785, 0.8942], ["O", 0.8675, 0.3732, 0.4579], ["Sc", 0.3553, 0.2717, 0.5977], ["O", 0.9213, 0.1258, 0.7377], ["Sc", 0.0694, 0.2098, 0.7677], ["O", 0.4675, 0.9674, 0.702], ["O", 0.3295, 0.4117, 0.7255], ["O", 0.2092, 0.8936, 0.6191], ["O", 0.5896, 0.7133, 0.8207], ["Sc", 0.7105, 0.6339, 0.7722], ["Sc", 0.6766, 0.9458, 0.626], ["O", 0.1532, 0.3541, 0.8086], ["O", 0.0487, 0.5113, 0.4863], ["Sc", 0.0731, 0.9947, 0.8364], ["O", 0.7724, 0.7548, 0.4943], ["O", 0.9905, 0.8737, 0.6925], ["O", 0.0514, 0.8804, 0.7819], ["Sc", 0.5575, 0.7135, 0.9028], ["O", 0.2774, 0.9563, 0.9567], ["O", 0.0771, 0.5038, 0.5761], ["O", 0.401, 0.6861, 0.6598], ["Sc", 0.212, 0.3092, 0.6845], ["O", 0.3826, 0.3765, 0.985], ["O", 0.0602, 0.746, 0.9602], ["Sc", 0.9846, 0.6933, 0.6999], ["O", 0.827, 0.61, 0.8234], ["O", 0.7924, 0.4975, 0.9466], ["O", 0.2319, 0.1832, 0.6341], ["O", 0.5589, 0.5106, 0.7692], ["Sc", 0.3724, 0.8677, 0.6545], ["O", 0.6135, 0.6136, 0.4578], ["Sc", 0.8727, 0.1315, 0.5843], ["O", 0.5687, 0.8987, 0.8821], ["O", 0.421, 0.1923, 0.7706], ["Sc", 0.0654, 0.3179, 0.5905], ["O", 0.747, 0.7233, 0.8972], ["Sc", 0.176, 0.8039, 0.5619], ["Sc", 0.3198, 0.0367, 0.7441], ["Sc", 0.8016, 0.2407, 0.8253], ["O", 0.0676, 0.6436, 0.7679], ["O", 0.6688, 0.249, 0.7793], ["O", 0.7805, 0.3346, 0.6793], ["Sc", 0.9702, 0.7272, 0.8162], ["O", 0.1809, 0.1454, 0.7159], ["O", 0.6218, 0.6312, 0.9829], ["Sc", 0.8216, 0.1497, 0.6822], ["O", 0.2488, 0.9167, 0.8704], ["O", 0.964, 0.9654, 0.4855], ["O", 0.0627, 0.3719, 0.7309], ["O", 0.4993, 0.9214, 0.6051], ["Sc", 0.5907, 0.0721, 0.9084], ["O", 0.6688, 0.2595, 0.4885], ["Sc", 0.1228, 0.0136, 0.6622], ["Y", 0.4084, 0.4009, 0.9081], ["Y", 0.2187, 0.5164, 0.5218], ["O", 0.6852, 0.1373, 0.8598], ["O", 0.5541, 0.4844, 0.6769], ["O", 0.8814, 0.8761, 0.9859], ["Y", 0.4754, 0.5445, 0.6117], ["O", 0.9625, 0.1119, 0.641], ["O", 0.7386, 0.9882, 0.6973], ["Sc", 0.6985, 0.3444, 0.6158], ["O", 0.3169, 0.4302, 0.6339], ["Sc", 0.4423, 0.5974, 0.7156], ["O", 0.3876, 0.8743, 0.4604], ["O", 0.7132, 0.7786, 0.6406], ["Sc", 0.454, 0.5809, 0.8204], ["O", 0.967, 0.1636, 0.8238], ["O", 0.1529, 0.6346, 0.6903], ["O", 0.3991, 0.1503, 0.55], ["Sc", 0.7059, 0.8543, 0.8341], ["O", 0.5089, 0.2214, 0.9452], ["O", 0.2704, 0.5393, 0.9446], ["Sc", 0.904, 0.943, 0.7424], ["O", 0.5989, 0.7088, 0.7203], ["O", 0.1282, 0.1233, 0.4573], ["Sc", 0.1998, 0.1409, 0.5252], ["Sc", 0.879, 0.8647, 0.5279], ["O", 0.3283, 0.8864, 0.7825], ["O", 0.5182, 0.0594, 0.482], ["Sc", 0.3028, 0.2543, 0.8239], ["Sc", 0.4907, 0.2619, 0.5057], ["O", 0.3997, 0.4095, 0.8379], ["Y", 0.8913, 0.5732, 0.5786], ["O", 0.5714, 0.5269, 0.8881], ["O", 0.227, 0.3235, 0.5539], ["O", 0.8672, 0.3383, 0.5865], ["Y", 0.9123, 0.8212, 0.9123], ["O", 0.2805, 0.6409, 0.5784], ["O", 0.791, 0.9672, 0.5715], ["O", 0.9906, 0.287, 0.95], ["O", 0.921, 0.5923, 0.6473], ["O", 0.3111, 0.2455, 0.4776], ["Sc", 0.7635, 0.5277, 0.8824], ["Sc", 0.6119, 0.8927, 0.7316], ["Y", 0.5347, 0.3412, 0.7364], ["O", 0.0608, 0.7353, 0.8728], ["O", 0.7144, 0.0214, 0.9531], ["O", 0.0779, 0.3938, 0.6501], ["O", 0.7839, 0.8194, 0.7701], ["O", 0.3863, 0.7068, 0.8684], ["Sc", 0.181, 0.5584, 0.6313], ["Sc", 0.7117, 0.621, 0.6682], ["O", 0.4277, 0.097, 0.8612], ["Y", 0.2348, 0.7516, 0.9165], ["O", 0.237, 0.9076, 0.7035]]}, "structure_after_r2scan": {"lattice_angstrom": [[10.88, 0.0, 0.0], [0.0, 10.88, 0.0], [0.0, 0.0, 30.907]], "sites_fractional": [["Si", 0.018, 0.0251, 0.4382], ["Si", 0.2329, 0.2193, 0.4312], ["Si", 0.9802, 0.4675, 0.4393], ["Si", 0.2739, 0.773, 0.4484], ["Si", 0.4782, 0.9809, 0.437], ["Si", 0.7566, 0.2815, 0.4428], ["Si", 0.5108, 0.5123, 0.4429], ["Si", 0.7236, 0.7138, 0.4452], ["Si", 0.1206, 0.3687, 0.3936], ["Si", 0.3731, 0.1126, 0.3897], ["Si", 0.1274, 0.8731, 0.4003], ["Si", 0.3694, 0.6262, 0.4008], ["Si", 0.6211, 0.3799, 0.3954], ["Si", 0.8664, 0.1306, 0.3993], ["Si", 0.6281, 0.8677, 0.3999], ["Si", 0.8723, 0.619, 0.3994], ["Si", 0.994, 0.2448, 0.3512], ["Si", 0.2427, 0.9902, 0.3498], ["Si", 0.9988, 0.748, 0.3549], ["Si", 0.2494, 0.5008, 0.3534], ["Si", 0.5004, 0.2498, 0.3516], ["Si", 0.7489, 0.998, 0.3542], ["Si", 0.4978, 0.7479, 0.354], ["Si", 0.7495, 0.5013, 0.3516], ["Si", 0.125, 0.125, 0.308], ["Si", 0.375, 0.375, 0.308], ["Si", 0.125, 0.625, 0.308], ["Si", 0.375, 0.875, 0.308], ["Si", 0.625, 0.125, 0.308], ["Si", 0.875, 0.375, 0.308], ["Si", 0.625, 0.625, 0.308], ["Si", 0.875, 0.875, 0.308], ["Si", 0.0, 0.0, 0.264], ["Si", 0.25, 0.25, 0.264], ["Si", 0.0, 0.5, 0.264], ["Si", 0.25, 0.75, 0.264], ["Si", 0.5, 0.0, 0.264], ["Si", 0.75, 0.25, 0.264], ["Si", 0.5, 0.5, 0.264], ["Si", 0.75, 0.75, 0.264], ["Si", 0.125, 0.375, 0.22], ["Si", 0.375, 0.125, 0.22], ["Si", 0.125, 0.875, 0.22], ["Si", 0.375, 0.625, 0.22], ["Si", 0.625, 0.375, 0.22], ["Si", 0.875, 0.125, 0.22], ["Si", 0.625, 0.875, 0.22], ["Si", 0.875, 0.625, 0.22], ["Si", 0.0, 0.25, 0.176], ["Si", 0.25, 0.0, 0.176], ["Si", 0.0, 0.75, 0.176], ["Si", 0.25, 0.5, 0.176], ["Si", 0.5, 0.25, 0.176], ["Si", 0.75, 0.0, 0.176], ["Si", 0.5, 0.75, 0.176], ["Si", 0.75, 0.5, 0.176], ["Si", 0.125, 0.125, 0.132], ["Si", 0.375, 0.375, 0.132], ["Si", 0.125, 0.625, 0.132], ["Si", 0.375, 0.875, 0.132], ["Si", 0.625, 0.125, 0.132], ["Si", 0.875, 0.375, 0.132], ["Si", 0.625, 0.625, 0.132], ["Si", 0.875, 0.875, 0.132], ["Si", 0.9949, 0.0069, 0.0895], ["Si", 0.2505, 0.2537, 0.0868], ["Si", 0.0006, 0.5004, 0.0861], ["Si", 0.251, 0.7495, 0.0889], ["Si", 0.5014, 0.0001, 0.0874], ["Si", 0.7508, 0.2521, 0.0851], ["Si", 0.5037, 0.4954, 0.0871], ["Si", 0.7494, 0.7503, 0.088], ["Si", 0.1293, 0.3817, 0.0401], ["Si", 0.3785, 0.1259, 0.0433], ["Si", 0.1276, 0.8845, 0.0496], ["Si", 0.3754, 0.6238, 0.0454], ["Si", 0.6316, 0.3791, 0.0379], ["Si", 0.8798, 0.1297, 0.0406], ["Si", 0.6249, 0.8751, 0.043], ["Si", 0.8744, 0.6279, 0.0427], ["Si", 0.0299, 0.2345, 0.997], ["Si", 0.2304, 0.0186, 0.0031], ["Si", 0.9909, 0.7793, 0.0072], ["Si", 0.2779, 0.4908, 0.9961], ["Si", 0.4819, 0.2665, 0.9975], ["Si", 0.7703, 0.9808, 0.0002], ["Si", 0.5118, 0.7304, 0.0019], ["Si", 0.7332, 0.5349, 0.9937], ["O", 0.0389, 0.1579, 0.5546], ["Sc", 0.1843, 0.4994, 0.759], ["Y", 0.442, 0.9719, 0.5405], ["O", 0.2471, 0.9677, 0.5339], ["O", 0.3235, 0.6373, 0.772], ["O", 0.1944, 0.1122, 0.8024], ["O", 0.5209, 0.351, 0.5959], ["Sc", 0.4063, 0.8964, 0.8429], ["O", 0.2334, 0.7217, 0.496], ["O", 0.8884, 0.9044, 0.8507], ["O", 0.7068, 0.5236, 0.6148], ["O", 0.5914, 0.9667, 0.7966], ["O", 0.2506, 0.2715, 0.8905], ["O", 0.8535, 0.3768, 0.8658], ["O", 0.8272, 0.5764, 0.7178], ["O", 0.9965, 0.7806, 0.5614], ["Y", 0.037, 0.2854, 0.8855], ["Sc", 0.5545, 0.1354, 0.8135], ["O", 0.4436, 0.7657, 0.9565], ["Sc", 0.2559, 0.0801, 0.9064], ["O", 0.4553, 0.4445, 0.4861], ["Sc", 0.2033, 0.7947, 0.7552], ["Sc", 0.9287, 0.4249, 0.6848], ["O", 0.1387, 0.1304, 0.9866], ["O", 0.7189, 0.1309, 0.6266], ["O", 0.0773, 0.088, 0.8958], ["O", 0.8717, 0.3727, 0.4564], ["Sc", 0.3503, 0.2741, 0.5974], ["O", 0.9249, 0.1174, 0.7387], ["Sc", 0.0679, 0.2162, 0.7671], ["O", 0.4734, 0.976, 0.7043], ["O", 0.3316, 0.4137, 0.7261], ["O", 0.2211, 0.8987, 0.62], ["O", 0.5923, 0.7172, 0.8204], ["Sc", 0.7118, 0.6363, 0.7744], ["Sc", 0.6887, 0.9341, 0.6244], ["O", 0.1545, 0.3619, 0.8046], ["O", 0.06, 0.5124, 0.4797], ["Sc", 0.0676, 0.0073, 0.8376], ["O", 0.7755, 0.7552, 0.4924], ["O", 0.0067, 0.8537, 0.6989], ["O", 0.0557, 0.8851, 0.7861], ["Sc", 0.5557, 0.7191, 0.9057], ["O", 0.273, 0.957, 0.9572], ["O", 0.0508, 0.5178, 0.5713], ["O", 0.4171, 0.6961, 0.6616], ["Sc", 0.2128, 0.3121, 0.6829], ["O", 0.3807, 0.3786, 0.986], ["O", 0.0596, 0.7481, 0.9616], ["Sc", 0.9962, 0.6775, 0.7054], ["O", 0.8275, 0.6101, 0.8244], ["O", 0.7909, 0.5037, 0.9475], ["O", 0.2595, 0.1707, 0.6395], ["O", 0.5564, 0.5187, 0.7706], ["Sc", 0.3812, 0.8753, 0.6558], ["O", 0.6144, 0.6149, 0.4574], ["Sc", 0.878, 0.1194, 0.586], ["O", 0.5682, 0.9014, 0.8835], ["O", 0.4211, 0.1973, 0.7727], ["Sc", 0.0389, 0.3348, 0.5804], ["O", 0.746, 0.7289, 0.8971], ["Sc", 0.1794, 0.8126, 0.5631], ["Sc", 0.3222, 0.0461, 0.7454], ["Sc", 0.7988, 0.2464, 0.8279], ["O", 0.0656, 0.6499, 0.769], ["O", 0.6675, 0.2568, 0.7821], ["O", 0.7805, 0.3198, 0.6799], ["Sc", 0.9694, 0.731, 0.8187], ["O", 0.1811, 0.1515, 0.7169], ["O", 0.62, 0.6355, 0.9827], ["Sc", 0.8252, 0.1352, 0.6831], ["O", 0.2415, 0.9233, 0.8717], ["O", 0.9653, 0.973, 0.483], ["O", 0.0593, 0.3759, 0.727], ["O", 0.5106, 0.9158, 0.6054], ["Sc", 0.588, 0.0749, 0.9107], ["O", 0.6711, 0.2548, 0.4846], ["Sc", 0.1377, 0.0221, 0.6623], ["Y", 0.4051, 0.4036, 0.9096], ["Y", 0.2091, 0.5252, 0.5224], ["O", 0.6817, 0.1458, 0.863], ["O", 0.5491, 0.4909, 0.6815], ["O", 0.8807, 0.8766, 0.9872], ["Y", 0.4669, 0.5394, 0.6169], ["O", 0.9663, 0.0896, 0.6432], ["O", 0.7475, 0.9689, 0.6976], ["Sc", 0.698, 0.3308, 0.6179], ["O", 0.3056, 0.4311, 0.6348], ["Sc", 0.437, 0.6039, 0.7184], ["O", 0.3866, 0.8741, 0.4596], ["O", 0.7508, 0.7597, 0.6313], ["Sc", 0.4541, 0.587, 0.8228], ["O", 0.9658, 0.1738, 0.8246], ["O", 0.1681, 0.6105, 0.6946], ["O", 0.404, 0.1619, 0.5479], ["Sc", 0.7069, 0.8565, 0.8368], ["O", 0.5049, 0.2234, 0.9464], ["O", 0.2697, 0.5421, 0.9458], ["Sc", 0.9099, 0.9344, 0.7434], ["O", 0.6018, 0.7171, 0.7214], ["O", 0.1268, 0.1264, 0.455], ["Sc", 0.1983, 0.1458, 0.5236], ["Sc", 0.8795, 0.8721, 0.5234], ["O", 0.3332, 0.8963, 0.7842], ["O", 0.5157, 0.0593, 0.4803], ["Sc", 0.298, 0.2637, 0.824], ["Sc", 0.4893, 0.2549, 0.4973], ["O", 0.4, 0.4139, 0.8393], ["Y", 0.8753, 0.6274, 0.5888], ["O", 0.5684, 0.534, 0.8882], ["O", 0.2178, 0.3296, 0.5538], ["O", 0.8539, 0.3083, 0.585], ["Y", 0.9126, 0.824, 0.9143], ["O", 0.2658, 0.6422, 0.5818], ["O", 0.786, 0.9643, 0.568], ["O", 0.9885, 0.2919, 0.9519], ["O", 0.9641, 0.5891, 0.6483], ["O", 0.3063, 0.2491, 0.4758], ["Sc", 0.7607, 0.5327, 0.884], ["Sc", 0.6129, 0.8989, 0.7351], ["Y", 0.5338, 0.3474, 0.7384], ["O", 0.0577, 0.7322, 0.8752], ["O", 0.7151, 0.0198, 0.9536], ["O", 0.0706, 0.3721, 0.6434], ["O", 0.7914, 0.8157, 0.7737], ["O", 0.3869, 0.716, 0.8699], ["Sc", 0.1584, 0.5539, 0.6304], ["Sc", 0.6983, 0.6252, 0.6725], ["O", 0.426, 0.0969, 0.8634], ["Y", 0.2328, 0.7564, 0.9187], ["O", 0.2439, 0.9131, 0.7051]]}, "definitions": "The barrier for holes is the channel's valence edge less the insulator's, and that for electrons is the insulator's conduction edge less the channel's. By our own rule, the glass's valence edge passes over one filled level for every 20 anions, which in oxides usually puts it 0.2 to 0.7 eV under the highest, and with nitrogen can put it further. Its conduction edge passes over up to as many empty levels that are spread over fewer than ten atoms.", "run_times": ["r²SCAN and HSE06 on the channel's crystal in our DFT code (8 atoms): 26 s on 16 vCPUs (Intel Xeon).", "melt, quench and vibrations of the glass with PET-MAD, 6 runs (100 atoms): 1,062 to 2,041 s each on 4 vCPUs (AMD EPYC, Intel Xeon).", "r²SCAN relaxation of the glass in our DFT code, 6 runs (100 atoms): 71 to 405 s each on 16 vCPUs (AMD EPYC, Intel Xeon).", "levels of the glass in our DFT code, once with HSE06 and twice with dielectric-dependent PBE0, 6 runs (100 atoms): 217 to 459 s each on 16 vCPUs (AMD EPYC, Intel Xeon).", "melt and quench of the insulator on the channel with PET-MAD, 10 runs (219 atoms): 789 to 1,139 s each on 16 vCPUs (AMD EPYC).", "r²SCAN relaxation of the stack in our DFT code, 10 runs (219 atoms): 99 to 180 s each on 16 vCPUs (AMD EPYC, Intel Xeon)."]}